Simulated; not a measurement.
{"formula": "C14H18CuN4O14", "space_group": "P-1", "property": "magnetic ground state among collinear orders", "method": {"name": "r²SCAN+rVV10", "program": "dft", "known_error": "On insulators without a U in our tests, it told rightly whether a magnet has a net moment or is an antiferromagnet in 124 of 135, missed measured ordered moments by 0.4 μB on average, and gave an order to 9 of 22 that really have none. Its competing phases and elements may have used any of our builds. Put on one zero, their energies agreed within 0.13 meV per atom in nine of ten, but about one magnetic run in fifty ended in another state."}, "notes": ["The moments are spins alone, and a site's is that within a sphere whose radius is about 0.4 of its atom's shortest bond.", "A label such as N1 counts that element's sites, in the structure's order.", "Without a U, the gap in r²SCAN+rVV10 of a compound with moments on an open d shell can be several times too narrow."], "caution": "Some of these results are doubtful; see the notes after them.", "structure": {"cell": {"a": 7.394, "b": 6.662, "c": 9.963, "alpha": 87.7, "beta": 76.82, "gamma": 78.16}, "sites": [["N", "2i", 0.1274, 0.0202, 0.804], ["N", "2i", 0.3713, 0.3341, 0.2216], ["H", "2i", 0.0752, 0.4662, 0.8854], ["H", "2i", 0.0675, 0.7624, 0.7286], ["H", "2i", 0.2302, 0.2073, 0.0696], ["H", "2i", 0.1661, 0.5454, 0.4032], ["H", "2i", 0.315, 0.3779, 0.8916], ["H", "2i", 0.262, 0.7708, 0.1524], ["H", "2i", 0.3498, 0.3718, 0.6254], ["H", "2i", 0.3545, 0.1402, 0.4313], ["H", "2i", 0.3623, 0.7584, -0.0034], ["Cu", "1a", 0, 0, 0], ["C", "2i", 0.1821, 0.3287, 0.8941], ["C", "2i", 0.1321, 0.8946, 0.7012], ["C", "2i", 0.2026, 0.1888, 0.7761], ["C", "2i", 0.211, 0.9356, 0.565], ["C", "2i", 0.2137, 0.8027, 0.4482], ["C", "2i", 0.2881, 0.2365, 0.643], ["C", "2i", 0.2904, 0.1095, 0.5366], ["O", "2i", 0.1212, 0.2325, 0.0223], ["O", "2i", 0.1494, 0.6342, 0.4865], ["O", "2i", 0.1981, 0.3906, 0.2762], ["O", "2i", 0.245, 0.7437, 0.0611], ["O", "2i", 0.2708, 0.8501, 0.3284], ["O", "2i", 0.4172, 0.2131, 0.1183], ["O", "2i", 0.5049, 0.6105, 0.7332]], "relaxed_in": "r²SCAN+rVV10", "starting_structure": "a measured one from the Crystallography Open Database"}, "values": {"magnetic_order": "ferromagnetic", "kind_of_order_is_decided_in_this_method": false, "net_moment_μB_per_formula_unit": 1.0, "magnetisation_T": 0.025, "site_moments_μB": {"N1": 0.05, "Cu": 0.7}}, "ground_state": {"method": "r²SCAN+rVV10", "program": "dft", "energy_above_hull_meV_per_atom": 332}, "notes_on_the_results": {"notes": ["The lowest orders that were compared lie within 1 meV per magnetic atom of each other, so in this method the crystal would order only below about 10 K, if at all, unless other pairs of spins couple more strongly.", "The crystal's relaxation moved far from the starting structure.", "Its volume ends 10% smaller and its cell's b ends 10% shorter than in the measured structure from which it began. The calculation leaves out thermal and zero-point expansion.", "The magnetic order is undecided, since the lowest states are too close to rank with confidence. One of them has opposed spins and no net moment, and the values are for another.", "This is the lowest state found from 13 collinear starts. With the full k-points, and relaxed only where that promised a gain, the best other state, in which the share of Cu–Cu pairs that are opposed is none at 6.66 Å, none at 7.39 Å and all at 9.96 Å, lies within 0.1 meV per Cu of it."]}}